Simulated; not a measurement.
{"defect": "a vacancy of Al", "place": "4.1 Å into the Al₀.₅Ga₀.₅N from interface 1, the Ga face, (0001), of GaN under Al₀.₅Ga₀.₅N", "stack": "Al₀.₅Ga₀.₅N on GaN(0001)", "series": ["the Al vacancy in a stack of Al₀.₅Ga₀.₅N on GaN(0001), by its depth at interface 1, the Ga face, (0001), of GaN under Al₀.₅Ga₀.₅N"], "model": "The clean cell has 320 atoms and is 12.7 × 11.0 Å in the plane. It repeats 13 Å of GaN and 13 Å of Al₀.₅Ga₀.₅N, with no vacuum. The cell is a coherent (0001) superlattice of 13 Å of GaN and 13 Å of Al₀.₅Ga₀.₅N, with GaN's r²SCAN lattice constant in the plane (a = 3.184 Å). The Al₀.₅Ga₀.₅N is stretched by 1.3%. An alloy is ordered, so that each site's four neighbours have their sublattice's mean composition, and its band edges differ somewhat from a random one's. The stack has no carriers to screen its interfaces' polarisation charges, so each layer has a field, and there is no electron gas. It was built from the ideal lattices, and r²SCAN relaxed its atoms and its period.", "method": "Plane-wave PAW DFT in our DFT code, with waves that fade out about a cutoff of 510 eV and end at 561, the one k-point (¼, ¼, ¼) and 0.01 eV of Gaussian smearing. The meta-GGA r²SCAN and the screened hybrid HSE06 each relaxed all the atoms, at a fixed lattice. The learned potential PET-MAD, which knows no charge, relaxed 86 starts near this site and proposed 32 forms. Rough neutral single points, and then the relaxed states' orbitals, suggested which charges could be stable with the Fermi level between about -0.3 and 3.9 eV on HSE06's scale below. No charge past ±4 was tried, nor past ±2 in a cell that differs from the clean one only by an O atom or an added H. r²SCAN relaxed the likeliest forms, and some that were built by rule, with the charge +4, +3, +2, +1, 0, −1, −2 or −3. In each charge that it held, it also relaxed any new form among the lowest two that another learned potential found from those forms and 32 or more distortions. That search had two rounds, whose starts and forms are counted together, repeats included. The second had more and other distortions, and handed up to twice as many forms to r²SCAN. HSE06 relaxed the lowest of them and further starts, with the charge +4, +3, +2, +1, 0, −1, −2 or −3. Each charge's lowest state was then solved again, in every functional, with a free spin and a search for lower electronic states. A charge counts only if it stays at the defect. Its periodic images are removed by this study's own solution of Komsa and Pasquarello's model, with a Gaussian charge and a fitted dipole between layers of calculated permittivity, lined up at the far atoms. As a check, HSE06 relaxed each state again in a cell of twice the area, without that search. A layer's band edges are calculated apart, in the same functional on a k-mesh, and lined up by the potential at its inner atoms. They are the bulk material's, and lack a thin layer's confinement, though a monolayer's are those of the lone sheet. A crystal's have r²SCAN's shift from spin–orbit coupling, which nothing else has, and a glass's lie in the tails of its bands. No energy has vibrations or temperature.", "known_errors": "Against 10 measured levels of dangling bonds at Si and SiC under SiO₂, HSE06 was 0.58 eV off on average (28% of the gap). That failed our check, as it did no better between like cases than predicting no change. On Si its +1/0 levels were on average 0.31 eV too low (28%), and its 0/−1 levels 0.13 eV too high (12%). On SiC those of a C adatom over a second-layer C, which may not be the measured centre, were 2.01 eV too high (62%). Against 46 measured levels of main-group defects in bulk crystals, placed in the middle of such stacks' channels, HSE06 gave a value for 43, and was 0.13 eV off on average (7% of the gap). That missed our marks, but beat predicting no change between like cases. Against 24 measured levels of transition metals placed likewise, HSE06 was 0.18 eV off on average (13% of the gap). That passed our check. Against 7 measured valence offsets of heterojunctions, HSE06 was 0.12 eV off on average (23% of their size). That missed our marks, but beat predicting no change between like cases. HSE06's isotropic hyperfine couplings were a median of 22% from 9 measured ones. That missed our marks, but beat predicting no change between like cases. A 4×4 k-mesh moved r²SCAN's formation energies of seven defects by up to 0.03 eV (about 1%) in a stack on Si that is 12 Å wide, and a Si vacancy's by 0.18 eV (about 5%) in one of 11 Å. The search for forms had one round unless the method says two, and it can miss a lower one, above all in a glass. After one round, a harder search put some charge over 0.1 eV lower in r²SCAN in 18 of 70 random defects, by 0.55 eV on average (19% of those formation energies) and up to 1.3. After two, a third round did so in 8 of 50 others, by 0.47 eV on average (23% of those formation energies) and up to 1.0. A state with fewer than two unpaired electrons had our DFT code's light search for lower electronic states, and its standard one lowered none of 180 such states. In 139 defects, VASP's r²SCAN levels on the same structures differed by 0.02 eV on average (0.8% of the first layer's HSE06 gap).", "notes": ["In HSE06's charge +4, +3 and +2 a neighbouring N has moved into the vacant site and left its own, which makes another defect. So a level between such a charge and another joins two different defects.", "A cell of twice the area moves HSE06's energy of charge +4 by +0.18 eV and +3 by +0.18 eV, so the values aren't converged to better than that.", "HSE06's charge +1 has opposed spins, and is a broken-symmetry state."], "conventions": "Edges, levels and orbitals count from each functional's own valence edge of GaN, where that layer comes nearest to the defect. A formation energy has the Fermi level there, and exchanges atoms with fcc Al. A solid element has its r²SCAN structure, a dense k-mesh, and no spin unless it's Cr, Mn, Fe, Co or Ni. A hybrid's energy for a metal is a doubtful zero, as the program often warned there of an unstable state, and its search lowered Co and Ni by 0.1 to 0.3 eV an atom. Atoms keep their numbers in the clean stack. The near atoms' places count from the defect's centre, with z across the layers. Each is at its periodic image nearest that, so a bond may cross the cell's edge. An IAO charge is an atom's charge in our DFT code's intrinsic atomic orbitals. A distortion includes any shift of whole layers against each other, which so small a cell can exaggerate.", "the_site_in_the_clean_stack_in_HSE06": {"atoms": [{"atom": "Al213", "bonds_angstrom": ["N 1.895", "N 1.905", "N 1.910", "N 1.910"], "bond_angles_degrees": [107.7, 107.7, 108.6, 109.9, 109.9, 112.9], "iao_charge": 1.08}], "distances_between_its_neighbours_angstrom": [3.07, 3.07, 3.09, 3.12, 3.12, 3.18]}, "band_edges_eV": {"HSE06": {"GaN": {"valence": 0.0, "conduction": 3.21}, "Al₀.₅Ga₀.₅N": {"valence": -0.27, "conduction": 3.88}}, "HISS": {"GaN": {"valence": 0.0, "conduction": 4.06}, "Al₀.₅Ga₀.₅N": {"valence": -0.31, "conduction": 4.75}}, "TASK": {"GaN": {"valence": 0.0, "conduction": 3.11}, "Al₀.₅Ga₀.₅N": {"valence": -0.28, "conduction": 3.89}}, "r²SCAN": {"GaN": {"valence": 0.0, "conduction": 2.36}, "Al₀.₅Ga₀.₅N": {"valence": -0.27, "conduction": 3.09}}, "G₀W₀ from HSE06, in the bulk crystal, on HSE06's scale, with no like correction to the defect's levels": {"known_error": "G₀W₀'s edges aren't shown to be better than the hybrids'. It has no vertex terms or vibrations, its gap of Si is 1.41 eV, or 26% over the 1.12 measured at room temperature, and a start from r²SCAN made seven crystals' gaps 6 to 15% narrower.", "GaN": {"valence": -0.8, "conduction": 3.11}, "Al₀.₅Ga₀.₅N": {"valence": -1.14, "conduction": 3.86}}}, "lowest held charges as the Fermi level rises through the gap of GaN": {"HSE06": ["+4", "+3", "0", "−1", "−2", "−3"], "HISS": ["+4", "+3", "+1", "0", "−1", "−2", "−3"], "TASK": ["+3", "0", "−1", "−2", "−3"], "r²SCAN": ["+3", "0", "−1", "−2", "−3"]}, "charge_transition_levels": [{"charges": "+4/+3", "eV": {"HSE06": 0.06, "HISS": 0.51, "TASK": -0.48, "r²SCAN": -0.44}, "against GaN": {"in the gap": ["HSE06", "HISS"], "under the valence edge": ["TASK", "r²SCAN"]}, "in_HSE06": {"both_charges_can_be_the_lowest": true, "mass_weighted_distortion_angstrom_root_u": 1.9, "from the edges of GaN, eV": {"over_valence": 0.06, "under_conduction": 3.15}, "from the edges of Al₀.₅Ga₀.₅N, eV": {"over_valence": 0.33, "under_conduction": 3.81}, "at the fixed atoms of charge +4": {"vertical_level_eV": 0.79, "relaxation_energy_eV": 0.73}, "eV in a cell of twice the area": 0.07}}, {"charges": "+3/+2", "eV": {"HSE06": 1.09, "HISS": 1.43, "TASK": 0.58, "r²SCAN": 0.48}, "against GaN": {"in the gap": ["HSE06", "HISS", "TASK", "r²SCAN"]}, "in_HSE06": {"both_charges_can_be_the_lowest": false, "mass_weighted_distortion_angstrom_root_u": 4.1, "note": "The two charges differ in their bonds, so the distortion and any relaxation energy include that rebonding, which may have a barrier.", "from the edges of GaN, eV": {"over_valence": 1.09, "under_conduction": 2.12}, "from the edges of Al₀.₅Ga₀.₅N, eV": {"over_valence": 1.36, "under_conduction": 2.79}, "at the fixed atoms of charge +3": {"vertical_level_eV": 2.17, "relaxation_energy_eV": 1.08}, "at the fixed atoms of charge +2": {"vertical_level_eV": -0.06, "relaxation_energy_eV": 1.15}, "eV in a cell of twice the area": 1.05}}, {"charges": "+3/0", "eV": {"HSE06": 0.86, "HISS": 1.14, "TASK": 0.15, "r²SCAN": 0.1}, "against GaN": {"in the gap": ["HSE06", "HISS", "TASK", "r²SCAN"]}, "in_HSE06": {"both_charges_can_be_the_lowest": true, "mass_weighted_distortion_angstrom_root_u": 11.5, "note": "The two charges differ in their bonds, so the distortion and any relaxation energy include that rebonding, which may have a barrier.", "from the edges of GaN, eV": {"over_valence": 0.86, "under_conduction": 2.35}, "from the edges of Al₀.₅Ga₀.₅N, eV": {"over_valence": 1.13, "under_conduction": 3.01}, "eV in a cell of twice the area": 0.8}}, {"charges": "+2/+1", "eV": {"HSE06": 0.79, "HISS": 0.53, "TASK": -0.18, "r²SCAN": -0.2}, "against GaN": {"in the gap": ["HSE06", "HISS"], "under the valence edge": ["TASK", "r²SCAN"]}, "in_HSE06": {"both_charges_can_be_the_lowest": false, "mass_weighted_distortion_angstrom_root_u": 10.9, "note": "The two charges differ in their bonds, so the distortion and any relaxation energy include that rebonding, which may have a barrier.", "from the edges of GaN, eV": {"over_valence": 0.79, "under_conduction": 2.42}, "from the edges of Al₀.₅Ga₀.₅N, eV": {"over_valence": 1.06, "under_conduction": 3.09}, "at the fixed atoms of charge +2": {"vertical_level_eV": 2.79, "relaxation_energy_eV": 2.0}, "eV in a cell of twice the area": 0.64}}, {"charges": "+1/0", "eV": {"HSE06": 0.71, "HISS": 1.45, "TASK": 0.05, "r²SCAN": 0.03}, "against GaN": {"in the gap": ["HSE06", "HISS", "TASK", "r²SCAN"]}, "in_HSE06": {"both_charges_can_be_the_lowest": false, "mass_weighted_distortion_angstrom_root_u": 1.4, "from the edges of GaN, eV": {"over_valence": 0.71, "under_conduction": 2.5}, "from the edges of Al₀.₅Ga₀.₅N, eV": {"over_valence": 0.98, "under_conduction": 3.17}, "at the fixed atoms of charge +1": {"vertical_level_eV": 1.08, "relaxation_energy_eV": 0.37}, "at the fixed atoms of charge 0": {"vertical_level_eV": 0.35, "relaxation_energy_eV": 0.36}, "eV in a cell of twice the area": 0.71}}, {"charges": "0/−1", "eV": {"HSE06": 1.39, "HISS": 1.69, "TASK": 0.89, "r²SCAN": 0.93}, "against GaN": {"in the gap": ["HSE06", "HISS", "TASK", "r²SCAN"]}, "in_HSE06": {"both_charges_can_be_the_lowest": true, "mass_weighted_distortion_angstrom_root_u": 1.9, "from the edges of GaN, eV": {"over_valence": 1.39, "under_conduction": 1.82}, "from the edges of Al₀.₅Ga₀.₅N, eV": {"over_valence": 1.67, "under_conduction": 2.48}, "at the fixed atoms of charge 0": {"vertical_level_eV": 2.04, "relaxation_energy_eV": 0.65}, "at the fixed atoms of charge −1": {"vertical_level_eV": 0.85, "relaxation_energy_eV": 0.54}, "eV in a cell of twice the area": 1.39}}, {"charges": "−1/−2", "eV": {"HSE06": 1.81, "HISS": 2.24, "TASK": 1.34, "r²SCAN": 1.37}, "against GaN": {"in the gap": ["HSE06", "HISS", "TASK", "r²SCAN"]}, "in_HSE06": {"both_charges_can_be_the_lowest": true, "mass_weighted_distortion_angstrom_root_u": 1.5, "from the edges of GaN, eV": {"over_valence": 1.81, "under_conduction": 1.4}, "from the edges of Al₀.₅Ga₀.₅N, eV": {"over_valence": 2.08, "under_conduction": 2.07}, "at the fixed atoms of charge −1": {"vertical_level_eV": 2.42, "relaxation_energy_eV": 0.61}, "at the fixed atoms of charge −2": {"vertical_level_eV": 1.24, "relaxation_energy_eV": 0.57}, "eV in a cell of twice the area": 1.87}}, {"charges": "−2/−3", "eV": {"HSE06": 2.08, "HISS": 2.58, "TASK": 1.62, "r²SCAN": 1.61}, "against GaN": {"in the gap": ["HSE06", "HISS", "TASK", "r²SCAN"]}, "in_HSE06": {"both_charges_can_be_the_lowest": true, "mass_weighted_distortion_angstrom_root_u": 2.2, "note": "The two charges differ in their bonds, so the distortion and any relaxation energy include that rebonding, which may have a barrier.", "from the edges of GaN, eV": {"over_valence": 2.08, "under_conduction": 1.13}, "from the edges of Al₀.₅Ga₀.₅N, eV": {"over_valence": 2.35, "under_conduction": 1.8}, "at the fixed atoms of charge −2": {"vertical_level_eV": 2.9, "relaxation_energy_eV": 0.82}, "at the fixed atoms of charge −3": {"vertical_level_eV": 1.5, "relaxation_energy_eV": 0.58}, "eV in a cell of twice the area": 2.13}}], "U = E(q+1) + E(q−1) − 2E(q), in eV, by q": {"+3": {"HSE06": 1.03, "HISS": 0.91, "TASK": 1.05, "r²SCAN": 0.92}, "+2": {"HSE06": -0.3, "HISS": -0.9, "TASK": -0.76, "r²SCAN": -0.68}, "+1": {"HSE06": -0.08, "HISS": 0.92, "TASK": 0.23, "r²SCAN": 0.23}, "0": {"HSE06": 0.69, "HISS": 0.24, "TASK": 0.84, "r²SCAN": 0.9}, "−1": {"HSE06": 0.42, "HISS": 0.56, "TASK": 0.45, "r²SCAN": 0.44}, "−2": {"HSE06": 0.27, "HISS": 0.34, "TASK": 0.28, "r²SCAN": 0.24}}, "charge_states": [{"charge": "+4", "formation_energy_eV": {"HSE06": 7.02, "HISS": 6.1, "r²SCAN": 9.45}, "in_HSE06": {"net_spin_moment_mu_B": 1, "atoms": [{"atom": "N229", "bonds_angstrom": {"N193": 1.262, "Ga249": 2.04, "Al241": 2.089}, "bond_angles_degrees": [109.7, 116.8, 119.2], "iao_charge": -0.39, "iao_charge_in_the_clean_stack": -0.96}, {"atom": "N193", "bonds_angstrom": {"N229": 1.262, "N201": 1.392}, "bond_angles_degrees": [120.4], "iao_charge": 0.08, "iao_charge_in_the_clean_stack": -0.96}, {"atom": "N201", "bonds_angstrom": {"N193": 1.392, "Al209": 2.008, "Ga222": 2.082, "Ga185": 2.122}, "bond_angles_degrees": [100.3, 100.7, 102.9, 109.4, 117.6, 124.1], "iao_charge": -0.56, "iao_charge_in_the_clean_stack": -0.96}, {"atom": "N207", "bonds_angstrom": {"Al211": 1.879, "Ga220": 1.935, "Ga191": 1.952}, "bond_angles_degrees": [112.8, 114.0, 121.3], "iao_charge": -0.63, "iao_charge_in_the_clean_stack": -0.96}, {"atom": "Al177", "bonds_angstrom": {"N165": 1.843, "N173": 1.849, "N169": 1.853, "N129": 2.219}, "bond_angles_degrees": [94.1, 94.9, 94.9, 118.0, 118.2, 121.8], "iao_charge": 1.12, "iao_charge_in_the_clean_stack": 1.08}, {"atom": "Ga217", "bonds_angstrom": {"N197": 1.868, "N206": 1.875, "N233": 1.879}, "bond_angles_degrees": [115.0, 115.7, 122.0], "iao_charge": 0.9, "iao_charge_in_the_clean_stack": 0.84}, {"atom": "Ga221", "bonds_angstrom": {"N199": 1.867, "N202": 1.873, "N237": 1.88}, "bond_angles_degrees": [116.0, 116.1, 122.2], "iao_charge": 0.91, "iao_charge_in_the_clean_stack": 0.84}, {"atom": "Ga255", "bonds_angstrom": {"N271": 1.873, "N236": 1.882, "N227": 1.888}, "bond_angles_degrees": [115.5, 115.9, 121.2], "iao_charge": 0.9, "iao_charge_in_the_clean_stack": 0.84}], "distances_across_the_defect_angstrom": {"N229–N193": 1.26, "N193–N201": 1.39, "N229–N201": 2.3, "N193–N207": 2.94, "N229–N207": 3.37, "N201–N207": 3.42}, "new_bonds_angstrom": {"N129–Al177": 2.22, "N193–N201": 1.39, "N193–N229": 1.26}, "broken_bonds_angstrom": {"Al177–N193": 3.96, "N193–Ga217": 3.06, "N193–Ga221": 3.82, "N229–Ga255": 2.9}, "largest_move_of_a_host_atom_angstrom": {"within 5 Å": 1.97, "beyond": 0.21}, "hirshfeld_spins": {"N207": 0.75}, "hyperfine_couplings_MHz": [{"atom": "Ga220", "isotope": "Ga-69", "isotropic": -108.4, "principal_values": [-110.1, -108.8, -106.3]}, {"atom": "N207", "isotope": "N-14", "isotropic": 30.4, "principal_values": [-8.8, -8.2, 108.1]}, {"atom": "Ga191", "isotope": "Ga-69", "isotropic": -98.1, "principal_values": [-103.9, -99.5, -91.0]}, {"atom": "Al211", "isotope": "Al-27", "isotropic": -31.1, "principal_values": [-32.6, -32.0, -28.6]}], "localised_orbitals": [{"eV": 0.65, "spin": "down", "filling": 0.0, "share_on_the_near_atoms": 0.83, "largest_shares": {"N207": 0.67}}, {"eV": 1.52, "spin": "up", "filling": 0.0, "share_on_the_near_atoms": 0.82, "largest_shares": {"N193": 0.32, "N229": 0.22, "N201": 0.08, "Ga255": 0.06}}, {"eV": 1.55, "spin": "down", "filling": 0.0, "share_on_the_near_atoms": 0.81, "largest_shares": {"N193": 0.3, "N229": 0.21, "N201": 0.07, "Ga255": 0.07}}], "included_correction_for_periodic_images_eV": 1.39, "near_atoms_angstrom": {"N193": [-0.22, 0.64, 0.2], "N229": [-0.15, 0.46, 1.45], "N201": [-1.44, 0.93, -0.4], "N207": [0.03, -2.15, -0.67], "Ga185": [-1.52, 0.91, -2.52], "Al241": [1.61, 0.99, 2.46], "N165": [0.04, -0.02, -3.15], "Ga191": [0.02, -1.86, -2.6], "Ga222": [-3.22, -0.05, 0.06], "Al211": [1.65, -2.81, -0.01], "Ga220": [-1.67, -2.8, 0.0], "Ga249": [-1.77, 1.02, 2.55], "Al209": [-1.61, 2.88, 0.04], "Ga255": [-0.02, -2.18, 2.63], "Ga217": [1.57, 3.13, 0.09], "Ga221": [3.51, -0.2, 0.08], "N237": [3.11, -0.01, 1.91], "N227": [1.62, -2.74, 1.88], "N233": [1.55, 2.79, 1.94], "N199": [3.16, -1.88, -0.67], "N197": [-0.05, 3.69, -0.65], "Al177": [1.62, 0.91, -3.29], "N236": [-1.67, -2.78, 1.95], "N169": [1.57, 2.76, -3.13], "N173": [3.2, -0.04, -3.14], "N271": [0.01, -1.82, 4.47], "N206": [3.22, 3.69, -0.59], "N202": [4.83, 0.94, -0.59], "N129": [1.61, 0.91, -5.51]}}, "change of HSE06's formation energy in a cell of twice the area, eV": 0.18, "higher_forms_without_the_electronic_search": {"r²SCAN": [{"eV_higher": 0.2, "net_spin_moment_mu_B": 1, "new_bonds_angstrom": {"N129–Al177": 2.19, "N193–N201": 1.46, "N193–N207": 1.46, "N193–N229": 1.44}, "broken_bonds_angstrom": {"Al177–N193": 4.17, "N193–Ga217": 3.88, "N193–Ga221": 3.87}}]}}, {"charge": "+3", "formation_energy_eV": {"HSE06": 7.08, "HISS": 6.62, "r²SCAN": 9.01}, "in_HSE06": {"net_spin_moment_mu_B": 0, "atoms": [{"atom": "N229", "bonds_angstrom": {"N193": 1.261, "Ga249": 2.025, "Al241": 2.058}, "bond_angles_degrees": [111.1, 116.5, 118.5], "iao_charge": -0.39, "iao_charge_in_the_clean_stack": -0.96}, {"atom": "N193", "bonds_angstrom": {"N229": 1.261, "N201": 1.396}, "bond_angles_degrees": [120.2], "iao_charge": 0.1, "iao_charge_in_the_clean_stack": -0.96}, {"atom": "N201", "bonds_angstrom": {"N193": 1.396, "Al209": 1.994, "Ga222": 2.08, "Ga185": 2.116}, "bond_angles_degrees": [99.2, 100.1, 103.5, 110.3, 117.4, 124.7], "iao_charge": -0.56, "iao_charge_in_the_clean_stack": -0.96}, {"atom": "N207", "bonds_angstrom": {"Al211": 1.8, "Ga220": 1.861, "Ga191": 1.872}, "bond_angles_degrees": [109.2, 110.8, 118.4], "iao_charge": -1.0, "iao_charge_in_the_clean_stack": -0.96}, {"atom": "Al177", "bonds_angstrom": {"N165": 1.832, "N173": 1.848, "N169": 1.852, "N129": 2.298}, "bond_angles_degrees": [92.7, 93.5, 93.5, 118.5, 118.9, 121.7], "iao_charge": 1.12, "iao_charge_in_the_clean_stack": 1.08}, {"atom": "Ga217", "bonds_angstrom": {"N197": 1.865, "N206": 1.878, "N233": 1.882}, "bond_angles_degrees": [114.4, 116.0, 122.2], "iao_charge": 0.89, "iao_charge_in_the_clean_stack": 0.84}, {"atom": "Ga221", "bonds_angstrom": {"N199": 1.862, "N202": 1.88, "N237": 1.884}, "bond_angles_degrees": [115.0, 116.5, 122.3], "iao_charge": 0.91, "iao_charge_in_the_clean_stack": 0.84}, {"atom": "Ga255", "bonds_angstrom": {"N236": 1.877, "N227": 1.885, "N271": 1.892}, "bond_angles_degrees": [114.4, 114.7, 122.3], "iao_charge": 0.91, "iao_charge_in_the_clean_stack": 0.84}], "distances_across_the_defect_angstrom": {"N229–N193": 1.26, "N193–N201": 1.4, "N229–N201": 2.3, "N193–N207": 2.85, "N229–N207": 3.27, "N201–N207": 3.32}, "new_bonds_angstrom": {"N129–Al177": 2.3, "N193–N201": 1.4, "N193–N229": 1.26}, "broken_bonds_angstrom": {"Al177–N193": 3.92, "N193–Ga217": 3.01, "N193–Ga221": 3.81, "N229–Ga255": 2.9}, "largest_move_of_a_host_atom_angstrom": {"within 5 Å": 1.96, "beyond": 0.18}, "localised_orbitals": [{"eV": -0.43, "spin": "both", "filling": 1.0, "share_on_the_near_atoms": 0.7, "largest_shares": {"N207": 0.56}}, {"eV": 1.95, "spin": "both", "filling": 0.0, "share_on_the_near_atoms": 0.81, "largest_shares": {"N193": 0.31, "N229": 0.21, "Ga255": 0.07, "N201": 0.07}}, {"eV": 2.44, "spin": "both", "filling": 0.0, "share_on_the_near_atoms": 0.59, "largest_shares": {"Ga221": 0.22, "Ga217": 0.15, "N193": 0.08, "N202": 0.05}}], "included_correction_for_periodic_images_eV": 0.74, "near_atoms_angstrom": {"N193": [-0.2, 0.7, 0.22], "N229": [-0.14, 0.5, 1.46], "N201": [-1.43, 0.95, -0.39], "N207": [0.03, -2.02, -0.61], "Ga185": [-1.5, 0.9, -2.5], "Al241": [1.6, 0.99, 2.45], "Ga191": [0.02, -1.87, -2.47], "N165": [0.04, -0.02, -3.16], "Ga220": [-1.58, -2.76, -0.04], "Al211": [1.57, -2.77, -0.04], "Ga222": [-3.2, -0.06, 0.06], "Ga249": [-1.76, 1.02, 2.55], "Al209": [-1.61, 2.89, 0.04], "Ga255": [-0.02, -2.17, 2.6], "Ga217": [1.56, 3.13, 0.09], "Ga221": [3.49, -0.21, 0.07], "N237": [3.11, -0.01, 1.91], "N227": [1.62, -2.75, 1.88], "Al177": [1.61, 0.91, -3.24], "N199": [3.16, -1.89, -0.67], "N233": [1.55, 2.8, 1.94], "N197": [-0.05, 3.7, -0.65], "N236": [-1.67, -2.79, 1.95], "N169": [1.57, 2.76, -3.13], "N173": [3.2, -0.03, -3.14], "N271": [0.01, -1.82, 4.46], "N206": [3.23, 3.68, -0.59], "N202": [4.83, 0.93, -0.59], "N129": [1.61, 0.91, -5.54]}}, "change of HSE06's formation energy in a cell of twice the area, eV": 0.18, "higher_forms_without_the_electronic_search": {"r²SCAN": [{"eV_higher": 0.04, "net_spin_moment_mu_B": 0, "new_bonds_angstrom": {"N129–Al177": 2.32, "N193–N207": 1.42, "N193–N229": 1.28}, "broken_bonds_angstrom": {"Al177–N193": 3.9, "N193–Ga217": 3.75, "N193–Ga221": 3.02, "N229–Ga249": 2.84}}, {"eV_higher": 0.19, "net_spin_moment_mu_B": 0, "new_bonds_angstrom": {"N193–N201": 1.42, "N201–N229": 1.28}, "broken_bonds_angstrom": {"Ga185–N201": 3.65, "N201–Al209": 3.09, "N201–Ga222": 3.82, "N229–Ga255": 2.84}}, {"eV_higher": 0.29, "net_spin_moment_mu_B": 0, "new_bonds_angstrom": {"N129–Al177": 2.29, "N193–N201": 1.58, "N193–N207": 1.59, "N193–N229": 1.55}, "broken_bonds_angstrom": {"Al177–N193": 3.89, "N193–Ga217": 3.61, "N193–Ga221": 3.61}}, {"eV_higher": 0.45, "net_spin_moment_mu_B": 0, "new_bonds_angstrom": {"N193–N201": 1.57, "N201–N207": 1.59, "N201–N229": 1.55}, "broken_bonds_angstrom": {"Ga185–N201": 3.65, "N201–Al209": 3.68, "N201–Ga222": 3.66}}]}}, {"charge": "+2", "formation_energy_eV": {"HSE06": 8.17, "HISS": 8.05, "r²SCAN": 9.49}, "in_HSE06": {"net_spin_moment_mu_B": 1, "atoms": [{"atom": "N229", "bonds_angstrom": {"N193": 1.422, "Ga249": 1.986, "Al241": 1.987, "Ga255": 2.192}, "bond_angles_degrees": [100.2, 103.3, 107.7, 108.8, 109.4, 126.5], "iao_charge": -0.56, "iao_charge_in_the_clean_stack": -0.96}, {"atom": "N193", "bonds_angstrom": {"N229": 1.422, "N201": 1.448}, "bond_angles_degrees": [118.8], "iao_charge": -0.05, "iao_charge_in_the_clean_stack": -0.96}, {"atom": "N201", "bonds_angstrom": {"N193": 1.448, "Al209": 1.957, "Ga222": 2.046, "Ga185": 2.109}, "bond_angles_degrees": [99.1, 100.8, 102.6, 110.4, 117.4, 124.8], "iao_charge": -0.57, "iao_charge_in_the_clean_stack": -0.96}, {"atom": "N207", "bonds_angstrom": {"Al211": 1.799, "Ga191": 1.86, "Ga220": 1.863}, "bond_angles_degrees": [110.2, 111.6, 119.3], "iao_charge": -0.99, "iao_charge_in_the_clean_stack": -0.96}, {"atom": "Al177", "bonds_angstrom": {"N165": 1.828, "N173": 1.846, "N169": 1.849}, "bond_angles_degrees": [118.7, 119.2, 121.7], "iao_charge": 1.13, "iao_charge_in_the_clean_stack": 1.08}, {"atom": "Ga217", "bonds_angstrom": {"N197": 1.866, "N233": 1.878, "N206": 1.899}, "bond_angles_degrees": [113.5, 116.6, 119.9], "iao_charge": 0.88, "iao_charge_in_the_clean_stack": 0.84}, {"atom": "Ga221", "bonds_angstrom": {"N199": 1.867, "N237": 1.88, "N202": 1.887}, "bond_angles_degrees": [114.9, 117.7, 121.0], "iao_charge": 0.91, "iao_charge_in_the_clean_stack": 0.84}], "distances_across_the_defect_angstrom": {"N229–N193": 1.42, "N193–N201": 1.45, "N229–N201": 2.47, "N193–N207": 2.85, "N229–N207": 3.23, "N201–N207": 3.33}, "new_bonds_angstrom": {"N193–N201": 1.45, "N193–N229": 1.42}, "broken_bonds_angstrom": {"Al177–N193": 3.91, "N193–Ga217": 2.96, "N193–Ga221": 3.72}, "largest_move_of_a_host_atom_angstrom": {"within 5 Å": 1.94, "beyond": 0.16}, "hirshfeld_spins": {"N193": 0.58, "N201": 0.1, "N229": 0.09}, "hyperfine_couplings_MHz": [{"atom": "Ga255", "isotope": "Ga-69", "isotropic": 194.3, "principal_values": [179.3, 179.6, 223.9]}, {"atom": "N193", "isotope": "N-14", "isotropic": 53.4, "principal_values": [15.3, 15.4, 129.5]}, {"atom": "Al209", "isotope": "Al-27", "isotropic": 49.9, "principal_values": [46.2, 46.8, 56.7]}, {"atom": "N201", "isotope": "N-14", "isotropic": 0.3, "principal_values": [-4.8, -3.9, 9.6]}], "localised_orbitals": [{"eV": -0.21, "spin": "up", "filling": 1.0, "share_on_the_near_atoms": 0.72, "largest_shares": {"N207": 0.37, "N193": 0.1, "N229": 0.1}}, {"eV": -0.05, "spin": "down", "filling": 1.0, "share_on_the_near_atoms": 0.78, "largest_shares": {"N207": 0.61}}, {"eV": 0.14, "spin": "up", "filling": 1.0, "share_on_the_near_atoms": 0.82, "largest_shares": {"N193": 0.28, "N207": 0.24, "N229": 0.09, "N201": 0.08}}, {"eV": 2.62, "spin": "down", "filling": 0.0, "share_on_the_near_atoms": 0.6, "largest_shares": {"Ga217": 0.19, "Ga221": 0.17, "N193": 0.12, "N206": 0.05}}, {"eV": 2.63, "spin": "up", "filling": 0.0, "share_on_the_near_atoms": 0.57, "largest_shares": {"Ga221": 0.22, "Ga217": 0.19, "N193": 0.06, "Al177": 0.05}}, {"eV": 2.92, "spin": "down", "filling": 0.0, "share_on_the_near_atoms": 0.81, "largest_shares": {"N193": 0.41, "N201": 0.07, "N229": 0.07}}], "included_correction_for_periodic_images_eV": 0.32, "near_atoms_angstrom": {"N193": [-0.14, 0.63, 0.28], "N229": [-0.12, 0.23, 1.65], "N201": [-1.41, 0.92, -0.34], "N207": [0.03, -2.07, -0.62], "Ga185": [-1.49, 0.88, -2.45], "Ga255": [-0.04, -1.83, 2.4], "Al241": [1.54, 0.96, 2.47], "Ga191": [0.02, -1.89, -2.47], "N165": [0.04, -0.03, -3.15], "Ga222": [-3.16, -0.06, 0.07], "Al211": [1.57, -2.79, -0.03], "Ga220": [-1.59, -2.78, -0.03], "Ga249": [-1.7, 1.0, 2.56], "Al209": [-1.59, 2.83, 0.06], "Ga217": [1.54, 3.06, 0.1], "Ga221": [3.48, -0.21, 0.09], "N237": [3.1, 0.0, 1.92], "Al177": [1.61, 0.9, -3.21], "N197": [-0.05, 3.68, -0.65], "N233": [1.54, 2.79, 1.96], "N199": [3.17, -1.89, -0.67], "N169": [1.57, 2.74, -3.13], "N173": [3.2, -0.04, -3.14], "N206": [3.21, 3.65, -0.58], "N202": [4.83, 0.92, -0.58]}}, "change of HSE06's formation energy in a cell of twice the area, eV": 0.14, "higher_forms_without_the_electronic_search": {"HSE06": [{"eV_higher": 0.03, "net_spin_moment_mu_B": 1, "new_bonds_angstrom": {"N193–N229": 1.42, "N193–Al241": 1.99, "N193–Ga249": 2.2, "N193–Ga255": 1.99, "N207–N229": 1.45}, "broken_bonds_angstrom": {"Al177–N193": 5.19, "N193–Ga217": 3.92, "N193–Ga221": 3.59, "N229–Al241": 2.77, "N229–Ga249": 3.26, "N229–Ga255": 2.79}}], "r²SCAN": [{"eV_higher": 0.18, "net_spin_moment_mu_B": 1, "new_bonds_angstrom": {"N193–N201": 1.47, "N201–N229": 1.44}, "broken_bonds_angstrom": {"Ga185–N201": 3.64, "N201–Al209": 3.0, "N201–Ga222": 3.73}}]}}, {"charge": "+1", "formation_energy_eV": {"HSE06": 8.96, "HISS": 8.58, "r²SCAN": 9.3}, "in_HSE06": {"net_spin_moment_mu_B": 0, "atoms": [{"atom": "N229", "bonds_angstrom": {"Al241": 1.907, "Ga249": 1.951, "Ga255": 1.951}, "bond_angles_degrees": [114.8, 116.5, 116.5], "iao_charge": -0.63, "iao_charge_in_the_clean_stack": -0.96}, {"atom": "N193", "bonds_angstrom": {"Al177": 1.9, "Ga221": 1.938, "Ga217": 1.939}, "bond_angles_degrees": [115.7, 115.7, 116.6], "iao_charge": -0.62, "iao_charge_in_the_clean_stack": -0.96}, {"atom": "N201", "bonds_angstrom": {"Al209": 1.895, "Ga222": 1.94, "Ga185": 1.948}, "bond_angles_degrees": [112.7, 114.8, 120.4], "iao_charge": -0.63, "iao_charge_in_the_clean_stack": -0.96}, {"atom": "N207", "bonds_angstrom": {"Al211": 1.896, "Ga220": 1.941, "Ga191": 1.949}, "bond_angles_degrees": [112.6, 114.8, 120.6], "iao_charge": -0.63, "iao_charge_in_the_clean_stack": -0.96}], "distances_across_the_defect_angstrom": {"N229–N201": 3.54, "N229–N207": 3.54, "N229–N193": 3.55, "N193–N201": 3.66, "N193–N207": 3.66, "N201–N207": 3.73}, "largest_move_of_a_host_atom_angstrom": {"within 5 Å": 0.33, "beyond": 0.03}, "hirshfeld_spins": {"N193": 0.76, "N201": -0.75, "N207": -0.75, "N229": 0.73}, "localised_orbitals": [{"eV": 1.26, "spin": "down", "filling": 0.0, "share_on_the_near_atoms": 0.8, "largest_shares": {"N193": 0.36, "N229": 0.32}}, {"eV": 1.31, "spin": "up", "filling": 0.0, "share_on_the_near_atoms": 0.83, "largest_shares": {"N207": 0.36, "N201": 0.34}}, {"eV": 1.7, "spin": "up", "filling": 0.0, "share_on_the_near_atoms": 0.83, "largest_shares": {"N201": 0.38, "N207": 0.35}}], "included_correction_for_periodic_images_eV": 0.09, "near_atoms_angstrom": {"N229": [0.02, 0.02, 2.16], "N193": [1.81, 1.05, -0.73], "N201": [-1.84, 1.09, -0.65], "N207": [0.02, -2.14, -0.65], "N165": [0.03, 0.02, -3.12], "Ga191": [0.0, -1.85, -2.58], "Ga185": [-1.6, 0.92, -2.58], "Ga255": [0.0, -1.9, 2.55], "Ga249": [-1.64, 0.95, 2.55], "Al241": [1.64, 0.95, 2.56], "Al177": [1.6, 0.93, -2.61], "Ga221": [3.23, -0.04, 0.03], "Ga217": [1.58, 2.82, 0.03], "Ga220": [-1.67, -2.8, 0.03], "Ga222": [-3.26, -0.04, 0.03], "Al211": [1.66, -2.81, 0.03], "Al209": [-1.6, 2.85, 0.03]}}, "change of HSE06's formation energy in a cell of twice the area, eV": -0.01, "higher_forms_without_the_electronic_search": {"HSE06": [{"eV_higher": 0.05, "net_spin_moment_mu_B": 4}], "r²SCAN": [{"eV_higher": 0.05, "net_spin_moment_mu_B": 4}, {"eV_higher": 0.88, "net_spin_moment_mu_B": 0, "new_bonds_angstrom": {"N193–N201": 1.42, "N193–N229": 1.34}, "broken_bonds_angstrom": {"Al177–N193": 3.48, "N193–Ga217": 3.04, "N193–Ga221": 3.4, "N229–Ga255": 2.37}}, {"eV_higher": 0.97, "net_spin_moment_mu_B": 0, "new_bonds_angstrom": {"Ga185–Ga222": 2.8, "N193–N201": 1.57, "N201–N207": 1.59, "N201–N229": 1.55}, "broken_bonds_angstrom": {"Ga185–N201": 3.28, "N201–Al209": 3.48, "N201–Ga222": 3.35}}, {"eV_higher": 1.01, "net_spin_moment_mu_B": 0, "new_bonds_angstrom": {"Ga191–Ga220": 2.8, "N193–N207": 1.58, "N201–N207": 1.6, "N207–N229": 1.55}, "broken_bonds_angstrom": {"Ga191–N207": 3.27, "N207–Al211": 3.45, "N207–Ga220": 3.33}}, {"eV_higher": 1.2, "net_spin_moment_mu_B": 2, "new_bonds_angstrom": {"Ga185–Ga222": 2.8, "N193–N201": 1.44, "N201–N229": 1.42}, "broken_bonds_angstrom": {"Ga185–N201": 3.51, "N201–Al209": 3.54, "N201–Ga222": 3.61}}, {"eV_higher": 1.37, "net_spin_moment_mu_B": 0}]}}, {"charge": "0", "formation_energy_eV": {"HSE06": 9.67, "HISS": 10.03, "r²SCAN": 9.33}, "in_HSE06": {"net_spin_moment_mu_B": 3, "atoms": [{"atom": "N229", "bonds_angstrom": {"Al241": 1.879, "Ga249": 1.925, "Ga255": 1.925}, "bond_angles_degrees": [113.8, 115.7, 115.7], "iao_charge": -0.73, "iao_charge_in_the_clean_stack": -0.96}, {"atom": "N193", "bonds_angstrom": {"Al177": 1.875, "Ga221": 1.916, "Ga217": 1.917}, "bond_angles_degrees": [114.7, 114.7, 115.7], "iao_charge": -0.72, "iao_charge_in_the_clean_stack": -0.96}, {"atom": "N201", "bonds_angstrom": {"Al209": 1.876, "Ga222": 1.921, "Ga185": 1.923}, "bond_angles_degrees": [111.9, 114.1, 119.7], "iao_charge": -0.7, "iao_charge_in_the_clean_stack": -0.96}, {"atom": "N207", "bonds_angstrom": {"Al211": 1.876, "Ga220": 1.922, "Ga191": 1.924}, "bond_angles_degrees": [111.9, 114.1, 119.8], "iao_charge": -0.7, "iao_charge_in_the_clean_stack": -0.96}], "distances_across_the_defect_angstrom": {"N229–N193": 3.44, "N229–N201": 3.44, "N229–N207": 3.45, "N193–N201": 3.56, "N193–N207": 3.56, "N201–N207": 3.65}, "largest_move_of_a_host_atom_angstrom": {"within 5 Å": 0.28, "beyond": 0.02}, "hirshfeld_spins": {"N207": 0.62, "N201": 0.62, "N193": 0.59, "N229": 0.57}, "hyperfine_couplings_MHz": [{"atom": "N207", "isotope": "N-14", "isotropic": 11.4, "principal_values": [0.5, 0.7, 33.2]}, {"atom": "N201", "isotope": "N-14", "isotropic": 11.5, "principal_values": [0.6, 0.7, 33.1]}, {"atom": "N193", "isotope": "N-14", "isotropic": 11.8, "principal_values": [1.3, 1.5, 32.6]}, {"atom": "N229", "isotope": "N-14", "isotropic": 11.9, "principal_values": [1.9, 2.0, 31.7]}], "localised_orbitals": [{"eV": 0.51, "spin": "down", "filling": 1.0, "share_on_the_near_atoms": 0.77, "largest_shares": {"N229": 0.19, "N193": 0.18, "N201": 0.15, "N207": 0.15}}, {"eV": 1.81, "spin": "down", "filling": 0.0, "share_on_the_near_atoms": 0.84, "largest_shares": {"N207": 0.24, "N201": 0.24, "N193": 0.24}}, {"eV": 1.88, "spin": "down", "filling": 0.0, "share_on_the_near_atoms": 0.83, "largest_shares": {"N193": 0.25, "N207": 0.25, "N201": 0.17, "N229": 0.06}}, {"eV": 1.94, "spin": "down", "filling": 0.0, "share_on_the_near_atoms": 0.82, "largest_shares": {"N229": 0.43, "N201": 0.16, "N207": 0.08}}], "included_correction_for_periodic_images_eV": 0.0, "near_atoms_angstrom": {"N229": [0.03, 0.02, 2.09], "N193": [1.76, 1.02, -0.7], "N207": [0.02, -2.09, -0.63], "N201": [-1.8, 1.07, -0.63], "Ga191": [0.0, -1.83, -2.54], "Ga185": [-1.59, 0.92, -2.54], "N165": [0.02, 0.01, -3.13], "Ga255": [0.0, -1.86, 2.52], "Ga249": [-1.61, 0.93, 2.52], "Al241": [1.61, 0.93, 2.53], "Al177": [1.58, 0.92, -2.56], "Ga221": [3.19, -0.03, 0.03], "Ga217": [1.57, 2.78, 0.03], "Al211": [1.64, -2.78, 0.02], "Ga220": [-1.65, -2.78, 0.02], "Ga222": [-3.23, -0.03, 0.02], "Al209": [-1.59, 2.81, 0.02]}}, "change of HSE06's formation energy in a cell of twice the area, eV": -0.01, "higher_forms_without_the_electronic_search": {"HSE06": [{"eV_higher": 0.07, "net_spin_moment_mu_B": 1}], "r²SCAN": [{"eV_higher": 0.14, "net_spin_moment_mu_B": 1}]}}, {"charge": "−1", "formation_energy_eV": {"HSE06": 11.07, "HISS": 11.72, "r²SCAN": 10.26}, "in_HSE06": {"net_spin_moment_mu_B": 2, "atoms": [{"atom": "N229", "bonds_angstrom": {"Al241": 1.885, "Ga249": 1.933, "Ga255": 1.933}, "bond_angles_degrees": [115.5, 117.4, 117.5], "iao_charge": -0.65, "iao_charge_in_the_clean_stack": -0.96}, {"atom": "N193", "bonds_angstrom": {"Al177": 1.887, "Ga221": 1.924, "Ga217": 1.927}, "bond_angles_degrees": [115.5, 115.7, 118.0], "iao_charge": -0.63, "iao_charge_in_the_clean_stack": -0.96}, {"atom": "N201", "bonds_angstrom": {"Al209": 1.809, "Ga222": 1.865, "Ga185": 1.87}, "bond_angles_degrees": [109.1, 112.4, 118.9], "iao_charge": -0.97, "iao_charge_in_the_clean_stack": -0.96}, {"atom": "N207", "bonds_angstrom": {"Al211": 1.807, "Ga220": 1.867, "Ga191": 1.87}, "bond_angles_degrees": [109.0, 112.5, 118.9], "iao_charge": -0.97, "iao_charge_in_the_clean_stack": -0.96}], "distances_across_the_defect_angstrom": {"N229–N207": 3.43, "N229–N201": 3.43, "N229–N193": 3.55, "N193–N207": 3.55, "N193–N201": 3.56, "N201–N207": 3.56}, "largest_move_of_a_host_atom_angstrom": {"within 5 Å": 0.31, "beyond": 0.03}, "hirshfeld_spins": {"N193": 0.73, "N229": 0.71}, "hyperfine_couplings_MHz": [{"atom": "N193", "isotope": "N-14", "isotropic": 17.0, "principal_values": [-2.1, -2.0, 55.2]}, {"atom": "N229", "isotope": "N-14", "isotropic": 17.1, "principal_values": [-1.5, -1.5, 54.4]}, {"atom": "N201", "isotope": "N-14", "isotropic": 3.9, "principal_values": [1.9, 2.1, 7.7]}, {"atom": "N207", "isotope": "N-14", "isotropic": 3.8, "principal_values": [1.9, 2.1, 7.4]}], "localised_orbitals": [{"eV": 0.48, "spin": "up", "filling": 1.0, "share_on_the_near_atoms": 0.74, "largest_shares": {"N201": 0.31, "N207": 0.3}}, {"eV": 0.51, "spin": "down", "filling": 1.0, "share_on_the_near_atoms": 0.75, "largest_shares": {"N207": 0.28, "N201": 0.27, "N229": 0.05, "N193": 0.04}}, {"eV": 0.82, "spin": "up", "filling": 1.0, "share_on_the_near_atoms": 0.78, "largest_shares": {"N207": 0.33, "N201": 0.33}}, {"eV": 1.1, "spin": "down", "filling": 1.0, "share_on_the_near_atoms": 0.8, "largest_shares": {"N201": 0.34, "N207": 0.34}}, {"eV": 2.23, "spin": "down", "filling": 0.0, "share_on_the_near_atoms": 0.82, "largest_shares": {"N193": 0.33, "N229": 0.28, "N201": 0.06, "N207": 0.06}}, {"eV": 2.54, "spin": "down", "filling": 0.0, "share_on_the_near_atoms": 0.82, "largest_shares": {"N229": 0.37, "N193": 0.35}}], "included_correction_for_periodic_images_eV": 0.11, "near_atoms_angstrom": {"N207": [0.04, -2.03, -0.58], "N201": [-1.74, 1.05, -0.58], "N229": [0.03, 0.02, 2.17], "N193": [1.81, 1.05, -0.72], "Ga191": [0.0, -1.83, -2.44], "Ga185": [-1.59, 0.92, -2.44], "N165": [0.02, 0.02, -3.13], "Ga255": [0.0, -1.88, 2.5], "Ga249": [-1.63, 0.95, 2.5], "Al241": [1.63, 0.94, 2.54], "Al177": [1.58, 0.91, -2.59], "Ga220": [-1.58, -2.75, -0.01], "Ga222": [-3.17, 0.01, -0.01], "Al211": [1.58, -2.78, 0.0], "Ga221": [3.2, -0.05, 0.03], "Al209": [-1.62, 2.76, 0.0], "Ga217": [1.56, 2.81, 0.02]}}, "change of HSE06's formation energy in a cell of twice the area, eV": -0.01, "higher_forms_without_the_electronic_search": {"r²SCAN": [{"eV_higher": 0.67, "net_spin_moment_mu_B": 0}]}}, {"charge": "−2", "formation_energy_eV": {"HSE06": 12.88, "HISS": 13.96, "r²SCAN": 11.63}, "in_HSE06": {"net_spin_moment_mu_B": 1, "atoms": [{"atom": "N229", "bonds_angstrom": {"Al241": 1.798, "Ga255": 1.858, "Ga249": 1.858}, "bond_angles_degrees": [115.4, 118.3, 118.4], "iao_charge": -0.99, "iao_charge_in_the_clean_stack": -0.96}, {"atom": "N193", "bonds_angstrom": {"Al177": 1.882, "Ga221": 1.923, "Ga217": 1.926}, "bond_angles_degrees": [116.4, 116.6, 117.4], "iao_charge": -0.62, "iao_charge_in_the_clean_stack": -0.96}, {"atom": "N201", "bonds_angstrom": {"Al209": 1.802, "Ga185": 1.85, "Ga222": 1.857}, "bond_angles_degrees": [110.7, 114.1, 119.0], "iao_charge": -0.98, "iao_charge_in_the_clean_stack": -0.96}, {"atom": "N207", "bonds_angstrom": {"Al211": 1.8, "Ga191": 1.85, "Ga220": 1.859}, "bond_angles_degrees": [110.5, 114.2, 118.9], "iao_charge": -0.98, "iao_charge_in_the_clean_stack": -0.96}], "distances_across_the_defect_angstrom": {"N229–N207": 3.52, "N229–N201": 3.52, "N229–N193": 3.58, "N193–N207": 3.59, "N193–N201": 3.6, "N201–N207": 3.63}, "largest_move_of_a_host_atom_angstrom": {"within 5 Å": 0.32, "beyond": 0.04}, "hirshfeld_spins": {"N193": 0.74}, "hyperfine_couplings_MHz": [{"atom": "N193", "isotope": "N-14", "isotropic": 34.5, "principal_values": [-4.4, -3.9, 111.6]}, {"atom": "Ga221", "isotope": "Ga-69", "isotropic": -104.8, "principal_values": [-106.3, -105.7, -102.3]}, {"atom": "Ga217", "isotope": "Ga-69", "isotropic": -100.8, "principal_values": [-102.6, -101.6, -98.3]}, {"atom": "Al177", "isotope": "Al-27", "isotropic": -28.9, "principal_values": [-30.5, -29.9, -26.2]}], "localised_orbitals": [{"eV": 1.31, "spin": "up", "filling": 1.0, "share_on_the_near_atoms": 0.79, "largest_shares": {"N207": 0.34, "N201": 0.33}}, {"eV": 1.38, "spin": "up", "filling": 1.0, "share_on_the_near_atoms": 0.75, "largest_shares": {"N229": 0.44, "N201": 0.12, "N207": 0.11}}, {"eV": 1.38, "spin": "down", "filling": 1.0, "share_on_the_near_atoms": 0.8, "largest_shares": {"N207": 0.35, "N201": 0.33}}, {"eV": 1.45, "spin": "down", "filling": 1.0, "share_on_the_near_atoms": 0.76, "largest_shares": {"N229": 0.44, "N201": 0.13, "N207": 0.1}}, {"eV": 2.72, "spin": "down", "filling": 0.0, "share_on_the_near_atoms": 0.84, "largest_shares": {"N193": 0.68}}], "included_correction_for_periodic_images_eV": 0.39, "near_atoms_angstrom": {"N207": [0.04, -2.07, -0.61], "N201": [-1.78, 1.07, -0.61], "N229": [0.04, 0.03, 2.22], "N193": [1.82, 1.05, -0.72], "Ga191": [-0.01, -1.84, -2.45], "Ga185": [-1.6, 0.92, -2.45], "Ga255": [0.0, -1.81, 2.49], "Ga249": [-1.57, 0.91, 2.49], "N165": [0.02, 0.01, -3.13], "Al241": [1.57, 0.91, 2.57], "Al177": [1.57, 0.91, -2.58], "Ga220": [-1.58, -2.74, 0.0], "Ga222": [-3.17, 0.01, 0.0], "Ga221": [3.19, -0.05, 0.05], "Al211": [1.57, -2.78, 0.01], "Ga217": [1.55, 2.8, 0.05], "Al209": [-1.62, 2.76, 0.01]}}, "change of HSE06's formation energy in a cell of twice the area, eV": 0.04}, {"charge": "−3", "formation_energy_eV": {"HSE06": 14.96, "HISS": 16.54, "r²SCAN": 13.24}, "in_HSE06": {"net_spin_moment_mu_B": 0, "atoms": [{"atom": "N229", "bonds_angstrom": {"Al241": 1.815, "Ga249": 1.864, "Ga255": 1.865, "Al277": 2.275}, "bond_angles_degrees": [88.3, 89.1, 89.1, 118.6, 120.6, 120.7], "iao_charge": -1.0, "iao_charge_in_the_clean_stack": -0.96}, {"atom": "N193", "bonds_angstrom": {"Al177": 1.792, "Ga221": 1.842, "Ga217": 1.844}, "bond_angles_degrees": [115.0, 115.0, 116.1], "iao_charge": -0.99, "iao_charge_in_the_clean_stack": -0.96}, {"atom": "N201", "bonds_angstrom": {"Al209": 1.799, "Ga222": 1.848, "Ga185": 1.849}, "bond_angles_degrees": [111.0, 113.3, 120.3], "iao_charge": -0.99, "iao_charge_in_the_clean_stack": -0.96}, {"atom": "N207", "bonds_angstrom": {"Al211": 1.799, "Ga220": 1.849, "Ga191": 1.85}, "bond_angles_degrees": [111.0, 113.4, 120.2], "iao_charge": -0.99, "iao_charge_in_the_clean_stack": -0.96}], "distances_across_the_defect_angstrom": {"N193–N201": 3.55, "N193–N207": 3.56, "N201–N207": 3.63, "N229–N201": 3.73, "N229–N207": 3.73, "N229–N193": 3.77}, "new_bonds_angstrom": {"N229–Al277": 2.28}, "largest_move_of_a_host_atom_angstrom": {"within 5 Å": 0.59, "beyond": 0.09}, "localised_orbitals": [{"eV": 0.89, "spin": "both", "filling": 1.0, "share_on_the_near_atoms": 0.64, "largest_shares": {"N229": 0.2, "N201": 0.12, "N193": 0.12, "N207": 0.11}}, {"eV": 1.39, "spin": "both", "filling": 1.0, "share_on_the_near_atoms": 0.69, "largest_shares": {"N229": 0.31, "N201": 0.11, "N193": 0.1, "N207": 0.09}}, {"eV": 1.64, "spin": "both", "filling": 1.0, "share_on_the_near_atoms": 0.81, "largest_shares": {"N207": 0.34, "N201": 0.23, "N193": 0.12}}, {"eV": 1.74, "spin": "both", "filling": 1.0, "share_on_the_near_atoms": 0.8, "largest_shares": {"N193": 0.34, "N201": 0.22, "N207": 0.12}}], "included_correction_for_periodic_images_eV": 0.84, "near_atoms_angstrom": {"N193": [1.76, 1.02, -0.7], "N207": [0.03, -2.08, -0.6], "N201": [-1.79, 1.07, -0.6], "N229": [0.02, 0.01, 2.49], "Ga191": [0.0, -1.82, -2.43], "Ga185": [-1.58, 0.91, -2.43], "Al177": [1.58, 0.92, -2.48], "Ga255": [0.0, -1.85, 2.5], "Ga249": [-1.6, 0.93, 2.5], "Ga221": [3.13, 0.01, 0.01], "N165": [0.03, 0.02, -3.13], "Ga217": [1.57, 2.72, 0.01], "Al241": [1.59, 0.92, 2.56], "Ga222": [-3.18, 0.01, 0.0], "Ga220": [-1.59, -2.76, 0.0], "Al211": [1.58, -2.77, 0.0], "Al209": [-1.61, 2.75, 0.0], "Al277": [0.0, 0.0, 4.76]}}, "change of HSE06's formation energy in a cell of twice the area, eV": 0.09}], "agreement_of_the_functionals": {"formation_energies_of_one_sign": "8 of 8"}, "run_times": ["r²SCAN relaxation in our DFT code (320 atoms): 85 s on 16 vCPUs (AMD EPYC).", "search of the defect's forms with the learned potential PET-MAD, 2 runs (319 atoms): 307 to 498 s each on 16 vCPUs (AMD EPYC, Intel Xeon).", "r²SCAN single point with a search for lower states in our DFT code (320 atoms): 108 s on 32 vCPUs (AMD EPYC).", "r²SCAN rough single points on the proposed forms in our DFT code, 8 runs (319 atoms): 242 to 407 s each on 16 vCPUs (AMD EPYC, AMD EPYC 9755, Intel Xeon, Intel Xeon 6975P-C).", "r²SCAN relaxation in our DFT code, 47 runs (319 to 320 atoms): 12 to 41 s each on one H100.", "relaxations with a learned potential, and not DFT, 16 runs (319 atoms): 5 to 21 s each on one shared H100.", "r²SCAN single point with a search for lower states in our DFT code, 8 runs (319 atoms): 15 to 44 s each on one H100.", "HSE06 relaxation in our DFT code (320 atoms): 271 s on 32 vCPUs (AMD EPYC).", "HSE06 single point with a search for lower states in our DFT code (320 atoms): 49 s on one H200.", "HSE06 relaxation in our DFT code, 20 runs (319 to 639 atoms): 19 to 151 s each on one H100.", "HSE06 single point with a search for lower states in our DFT code, 20 runs (319 atoms): 50 to 396 s each on one H100.", "HISS single point with a search for lower states in our DFT code, 8 runs (319 atoms): 65 to 228 s each on one H100.", "HISS single point with a search for lower states in our DFT code (320 atoms): 75 s on one H200.", "TASK single point with a search for lower states in our DFT code, 8 runs (319 atoms): 18 to 45 s each on one H100.", "TASK single point with a search for lower states in our DFT code (320 atoms): 121 s on 32 vCPUs (AMD EPYC).", "HSE06 relaxation in our DFT code (640 atoms): 41 s on one H200."]}